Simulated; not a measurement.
{"formula": "C12H17NS2", "space_group": "P2_1", "property": "electric field gradients and quadrupole couplings", "method": {"name": "r²SCAN+rVV10", "program": "dft", "known_error": "In our tests on 74 crystals, 83 quadrupole couplings of various elements lay typically 10% from the measured ones, and within 25% four times in five, though small ones can be far off."}, "notes": ["The gradients are for atoms at rest. Vzz is the tensor's principal value of largest size. A coupling is the size of eQVzz/h, for the isotope's tabulated quadrupole moment Q (Stone, IAEA, INDC(NDS)-0833, 2021). A site's number counts its element's sites in the structure's order.", "Our tests had no ²H, and no ¹⁴N in a molecule. Where water or a CH₃, NH₃ or NH₄ group turns, a measured coupling is an average, and can be far smaller.", "The remaining notes are on the crystal's structure and ground state.", "In a crystal of molecules, the gap in r²SCAN+rVV10 was typically 35 to 45% narrower than by G₀W₀ in our tests."], "values": {"sites": {"C1": {"Vzz_1e21_V_per_m2": 2.03, "asymmetry": 0.71}, "C2": {"Vzz_1e21_V_per_m2": 2.53, "asymmetry": 0.14}, "C3": {"Vzz_1e21_V_per_m2": 2.67, "asymmetry": 0.39}, "C4": {"Vzz_1e21_V_per_m2": 2.03, "asymmetry": 0.66}, "C5": {"Vzz_1e21_V_per_m2": 2.74, "asymmetry": 0.19}, "C6": {"Vzz_1e21_V_per_m2": 2.59, "asymmetry": 0.5}, "C7": {"Vzz_1e21_V_per_m2": 2.4, "asymmetry": 0.16}, "C8": {"Vzz_1e21_V_per_m2": 2.71, "asymmetry": 0.18}, "C9": {"Vzz_1e21_V_per_m2": 3.0, "asymmetry": 0.07}, "C10": {"Vzz_1e21_V_per_m2": 2.4, "asymmetry": 0.41}, "C11": {"Vzz_1e21_V_per_m2": 2.84, "asymmetry": 0.11}, "C12": {"Vzz_1e21_V_per_m2": 2.71, "asymmetry": 0.42}, "H1": {"Vzz_1e21_V_per_m2": 3.13, "asymmetry": 0.19, "isotope": "2H", "quadrupole_coupling_size_MHz": 0.217, "highest_NQR_line_MHz": 0.173}, "H2": {"Vzz_1e21_V_per_m2": 2.71, "asymmetry": 0.05, "isotope": "2H", "quadrupole_coupling_size_MHz": 0.187, "highest_NQR_line_MHz": 0.143}, "H3": {"Vzz_1e21_V_per_m2": 2.76, "asymmetry": 0.03, "isotope": "2H", "quadrupole_coupling_size_MHz": 0.19, "highest_NQR_line_MHz": 0.144}, "H4": {"Vzz_1e21_V_per_m2": 2.67, "asymmetry": 0.05, "isotope": "2H", "quadrupole_coupling_size_MHz": 0.185, "highest_NQR_line_MHz": 0.141}, "H5": {"Vzz_1e21_V_per_m2": 2.8, "asymmetry": 0.04, "isotope": "2H", "quadrupole_coupling_size_MHz": 0.193, "highest_NQR_line_MHz": 0.147}, "H6": {"Vzz_1e21_V_per_m2": 2.59, "asymmetry": 0.03, "isotope": "2H", "quadrupole_coupling_size_MHz": 0.179, "highest_NQR_line_MHz": 0.136}, "H7": {"Vzz_1e21_V_per_m2": 2.85, "asymmetry": 0.06, "isotope": "2H", "quadrupole_coupling_size_MHz": 0.197, "highest_NQR_line_MHz": 0.151}, "H8": {"Vzz_1e21_V_per_m2": 2.72, "asymmetry": 0.03, "isotope": "2H", "quadrupole_coupling_size_MHz": 0.188, "highest_NQR_line_MHz": 0.143}, "H9": {"Vzz_1e21_V_per_m2": 2.7, "asymmetry": 0.05, "isotope": "2H", "quadrupole_coupling_size_MHz": 0.186, "highest_NQR_line_MHz": 0.142}, "H10": {"Vzz_1e21_V_per_m2": 2.67, "asymmetry": 0.05, "isotope": "2H", "quadrupole_coupling_size_MHz": 0.184, "highest_NQR_line_MHz": 0.141}, "H11": {"Vzz_1e21_V_per_m2": 2.74, "asymmetry": 0.03, "isotope": "2H", "quadrupole_coupling_size_MHz": 0.19, "highest_NQR_line_MHz": 0.144}, "H12": {"Vzz_1e21_V_per_m2": 2.78, "asymmetry": 0.03, "isotope": "2H", "quadrupole_coupling_size_MHz": 0.192, "highest_NQR_line_MHz": 0.145}, "H13": {"Vzz_1e21_V_per_m2": 2.67, "asymmetry": 0.02, "isotope": "2H", "quadrupole_coupling_size_MHz": 0.184, "highest_NQR_line_MHz": 0.139}, "H14": {"Vzz_1e21_V_per_m2": 2.88, "asymmetry": 0.08, "isotope": "2H", "quadrupole_coupling_size_MHz": 0.199, "highest_NQR_line_MHz": 0.153}, "H15": {"Vzz_1e21_V_per_m2": 2.83, "asymmetry": 0.06, "isotope": "2H", "quadrupole_coupling_size_MHz": 0.196, "highest_NQR_line_MHz": 0.15}, "H16": {"Vzz_1e21_V_per_m2": 2.82, "asymmetry": 0.07, "isotope": "2H", "quadrupole_coupling_size_MHz": 0.195, "highest_NQR_line_MHz": 0.15}, "H17": {"Vzz_1e21_V_per_m2": 2.68, "asymmetry": 0.03, "isotope": "2H", "quadrupole_coupling_size_MHz": 0.185, "highest_NQR_line_MHz": 0.14}, "N": {"Vzz_1e21_V_per_m2": -10.0, "asymmetry": 0.31, "Vzz_axis": "at 68° to the line to its nearest atom, an H", "isotope": "14N", "quadrupole_coupling_size_MHz": 4.96, "highest_NQR_line_MHz": 4.1}, "S1": {"Vzz_1e21_V_per_m2": -26.0, "asymmetry": 0.64, "isotope": "33S", "quadrupole_coupling_size_MHz": 43.6, "highest_NQR_line_MHz": 23.2}, "S2": {"Vzz_1e21_V_per_m2": -26.5, "asymmetry": 0.6, "isotope": "33S", "quadrupole_coupling_size_MHz": 44.5, "highest_NQR_line_MHz": 23.6}}}, "structure": {"cell": {"a": 8.618, "b": 5.507, "c": 12.647, "beta": 106.24}, "sites": [["C", "2a", 0.0097, 0, 0.3556], ["C", "2a", 0.0046, 0.3124, 0.7364], ["C", "2a", 0.1479, 0.4546, 0.9596], ["C", "2a", 0.2373, 0.4011, 0.5932], ["C", "2a", 0.2522, 0.7902, 0.8625], ["C", "2a", 0.2741, 0.5633, 0.9133], ["C", "2a", 0.3184, 0.6114, 0.5503], ["C", "2a", 0.3573, 0.8708, 0.8046], ["C", "2a", 0.4112, 0.4294, 0.9123], ["C", "2a", 0.4182, 0.3004, 0.2814], ["C", "2a", 0.4827, 0.0112, 0.1447], ["C", "2a", 0.4881, 0.7295, 0.797], ["H", "2a", 0.0121, 0.2552, 0.5275], ["H", "2a", 0.0495, 0.6686, 0.6795], ["H", "2a", 0.073, 0.656, 0.2944], ["H", "2a", 0.1376, 0.0426, 0.3923], ["H", "2a", 0.1284, 0.2465, 0.7659], ["H", "2a", 0.1228, 0.567, 0.0244], ["H", "2a", 0.1466, 0.897, 0.8635], ["H", "2a", 0.1854, 0.2749, 0.9939], ["H", "2a", 0.2752, 0.2321, 0.5624], ["H", "2a", 0.2839, 0.3973, 0.683], ["H", "2a", 0.2795, 0.7869, 0.5744], ["H", "2a", 0.2876, 0.6075, 0.4604], ["H", "2a", 0.2878, 0.2809, 0.245], ["H", "2a", 0.3361, 0.0428, 0.7613], ["H", "2a", 0.3809, 0.8988, 0.1485], ["H", "2a", 0.4324, 0.2557, 0.954], ["H", "2a", 0.4446, 0.4876, 0.3097], ["N", "2a", 0.0604, 0.419, 0.5579], ["S", "2a", 0.0495, 0.932, 0.1441], ["S", "2a", 0.4618, 0.097, 0.4013]], "relaxed_in": "r²SCAN+rVV10", "starting_structure": "a measured one from the Crystallography Open Database"}, "ground_state": {"method": "r²SCAN+rVV10", "program": "dft", "energy_above_hull_meV_per_atom": 135, "magnetic_order": "none"}, "notes_on_the_results": {"notes": ["By Löwdin's projections, N's p orbital along the axis of Vzz holds 1.72 electrons, and the two across it 1.19 each on average. These counts move charge from anions to cations, so they compare only between sites with like neighbours, and to about 0.03 electron. In our tests such counts followed large changes of a gradient, but not always those of about 10%."]}, "run_times": {"this_property": ["r²SCAN+rVV10 single point with electric field gradients (64 atoms, 72 k-points): 30 s on 16 vCPUs (AMD EPYC).", "r²SCAN+rVV10 single point (64 atoms, 72 k-points): 26 s on 16 vCPUs (AMD EPYC).", "Together these used 15 vCPU-minutes."]}}